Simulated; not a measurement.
{"formula": "Rh2Pt9Zn", "space_group": "P4/mmm", "property": "band gap", "method": {"name": "HSE06, without phonons or spin–orbit coupling", "program": "dft", "known_error": "In our tests HSE06 closed several narrow gaps, of up to 0.3 eV, and an optical one of 0.75 eV. A zero can also be false where the real crystal has a lower symmetry."}, "caution": "The crystal's structure or ground state is in some doubt; see the notes after the results.", "structure": {"cell": {"a": 3.893, "c": 11.77}, "sites": [["Rh", "2g", 0, 0, 0.3373], ["Pt", "1c", 0.5, 0.5, 0], ["Pt", "2e", 0, 0.5, 0.5], ["Pt", "2h", 0.5, 0.5, 0.3298], ["Pt", "4i", 0, 0.5, 0.1648], ["Zn", "1a", 0, 0, 0]], "relaxed_in": "r²SCAN", "starting_structure": "a calculated one from the Alexandria database"}, "values": {"band_gap_eV": 0.0}, "ground_state": {"method": "r²SCAN", "program": "dft", "energy_above_hull_meV_per_atom": 11, "band_gap_eV": 0.0, "band_gap_with_spin_orbit_eV": 0.0, "magnetic_order": "antiferromagnetic", "kind_of_order_is_decided_in_this_method": false}, "notes_on_the_results": {"notes": ["The remaining notes are on the crystal's structure and ground state.", "The magnetic order is undecided, since the lowest states are too close to rank with confidence. DFT often gives a metal weak moments that the real one lacks, so this one's may not be real.", "The moments vanish in a run with spin–orbit coupling, so the magnetic order that is given may exist only without it."]}, "run_times": {"this_property": ["HSE06 single point with band energies (12 atoms, 147 k-points, bands at 13 k-points, spin-polarised): 3.0 min on 16 vCPUs (AMD EPYC).", "HSE06 single point (12 atoms, 147 k-points, spin-polarised): 90 s on 16 vCPUs (AMD EPYC).", "Together these used 72 vCPU-minutes."]}}